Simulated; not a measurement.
{"property": "core-level binding energies and their shifts (XPS)", "surface": "α-cristobalite SiO₂(101) with 4.9 single silanols per nm²", "species": "What this step leaves on the surface.", "step": "Inhibitor's displacement, on α-cristobalite SiO₂(101) with 4.9 single silanols per nm²: first SiMe₃(NMe₂) binds at O–H and loses NMe₂ as HNMe₂; and in this step AlMe₃ monomer displaces the grafted silyl group, which leaves with Me", "equation": "O–SiMe₃* + AlMe₃ → O–AlMe₂* + SiMe₄", "notation": "A star marks what is bound to the surface. The atoms before a grafted atom count the surface's hydrogens that its ligands have taken, and it may be bonded to more. Me is methyl and NMe₂ is dimethylamido. AlMe₃ arrives as a monomer. Such compounds can form dimers or chains, and the energies leave out what it takes to part those.", "molecules": ["SiMe₃(NMe₂), (dimethylamino)trimethylsilane (DMATMS)", "AlMe₃, trimethylaluminium (TMA)"], "structure_from": "r²SCAN+rVV10 in our DFT code relaxed it, after a search with a learned potential. In that functional the step's energy is -1.14 eV, where a negative one is downhill. That doesn't show that the step occurs, and the product may have lower forms.", "series": ["Core levels after a step on several surfaces: first SiMe₃(NMe₂) binds at X–H and loses NMe₂ as HNMe₂; and in this step AlMe₃ monomer displaces the grafted silyl group, which leaves with Me, changing the surface", "Core levels after a step on α-cristobalite SiO₂(101) with 4.9 single silanols per nm²: first SiMe₃(NMe₂) binds at O–H and loses NMe₂ as HNMe₂; and in this step MMe₃ displaces the grafted silyl group, which leaves with Me, changing the central atom M", "Core levels after a step on α-cristobalite SiO₂(101) with 4.9 single silanols per nm²: first SiMe₃(NMe₂) binds at O–H and loses NMe₂ as HNMe₂; and in this step AlL₃ displaces the grafted silyl group, which leaves with L, changing the ligand L", "Core levels after a step on α-cristobalite SiO₂(101) with 4.9 single silanols per nm²: first SiMe₃(NMe₂) binds at O–H and loses NMe₂ as HNMe₂; and in this step a precursor of Al displaces the grafted silyl group, which leaves with Me, changing the rest of the precursor"], "slab": "The slab was cut from the bulk crystal, with two sheets of tetrahedra. Its lowest layers are held at the bulk's places, and their cut bonds are capped with H. Its top was annealed with the learned potential PET-MAD-S 1.6, and r²SCAN+rVV10 then chose among several forms. Here its cell has 64 O, 32 Si, 21 H, Al and 2 C in all, on 1.63 nm², which makes 0.61 of the added species per nm².", "definition": "A binding energy is the energy that takes one electron out of that atom's core shell, with the other electrons relaxed and the nuclei held, as in the main line of an X-ray photoelectron spectrum (XPS). It counts from the clean face's vacuum level, with the substrate's own lines held where they are on the clean face, as spectra are aligned in practice. A measured spectrum counts from the sample's Fermi level, and so lies several eV lower, so it's the distances between the lines here, the substrate's included, that compare with one. A shift is this line less the other, so that a positive one is a higher binding energy. Its initial-state part is the change in the depth of the shell's Kohn–Sham level without a hole, and its final-state part is the rest, which is negative where the hole is better screened. Satellites, multiplets and vibrations are left out.", "method": "Plane-wave PAW DFT in VASP 6.6.1, in r²SCAN, HSE06 and PBEsol, all on that one structure, with a cutoff of 450 eV, real-space projectors, Gaussian smearing of 0.05 eV, the Γ point, and the Coulomb kernel cut off across the vacuum. The PAW files are O, Si_GW, H, Al_GW and C. Each energy is the difference of two self-consistent total energies, with and without the hole (ΔSCF). The hole is spherical and has no spin, and the rest of the core is frozen. The runs have no spin. The electron leaves the slab. Our own classical correction turns the thin slab, with a hole in every cell, into a thick solid with one hole. It treats the hole as a charge in a layered dielectric (after Komsa and Pasquarello, Phys. Rev. Lett. 110, 095505, 2013), whose permittivity is the slab's own answer to a field in r²SCAN. With a hole the bands' fillings are held, with few or no empty bands, so VASP's warnings of too few bands and of their order are expected. The energy is minimised until a step gains under 3 meV, or for at most 16 steps (twice, if those still gain over 30), in PBEsol from the ground state's orbitals, and then in each other functional from the last one's. That aims at the state which grows out of the ground state, though where the hole pulls an empty level down, electrons can drift into it. Charges are Bader's, from critic2, and count the hole's own. They're only a rough guide to a shift, since a hole makes its atom's basin swell, and the border between two atoms of one element moves easily. So a species' gain of Bader electrons overstates what the hole draws from the slab, most of all where its atom is bonded to the surface. A bond here is a distance within about 0.4 Å of the sum of two covalent radii. For H that is 0.3 Å, so a line's fragment may be named without an H that bridges to the surface.", "scale": "The calculation gives only differences, so each functional is made to match one measured line of each element, which no shift depends on: Al 2p3/2 at 72.7 eV from the Fermi level in aluminium (as given by Preobrajenski et al., 2021), with HSE06 made to match r²SCAN on AlCl3 gas instead; C 1s at 290.84 eV in CH4 gas (as given by Wang and Chong, 2025); O 1s at 539.9 eV in H2O gas (as given by Ozaki et al., 2016); Si 2p3/2 at 107.1 eV in SiH4 gas (our estimate from the 107.3 eV that Ozaki et al., 2016 give for Si 2p, which we take for the doublet's centre). ", "known_errors": "Our lab check was on OH, water and small molecules on oxides, half of them on TiO₂. r²SCAN missed 14 measured shifts between two lines of one element in one sample by 0.30 eV on average, or 11% of their mean size (HSE06 by 0.31 eV and PBEsol by 0.29 eV), and by 1.1 at most, and had the right sign in 14 of the 14 of 0.2 eV or more. It missed 4 distances between lines of unlike elements by 0.34 eV on average, or 0.16% (HSE06 by 0.26 eV and PBEsol by 0.53 eV), and by 0.5 at most. That met our own marks. It had no case like this one, with such a species on this sort of substrate, so these values' errors may be larger. The scale of Al is set in a metallic crystal, and carries over to other materials less well. On such scales r²SCAN's binding energies of gases were off from measurements by -0.1 to +0.1 eV for Sn, -1.2 to -0.3 eV for Ti, -1.1 to -0.3 eV for Cr, +0.3 to +0.4 eV for Fe and +0.2 to +0.9 eV for Co (at most 0.3%), and no other element was tested. A distance between such a line and another element's has that error too, and shifts between like compounds should be surer. On the molecules by which we chose the PAW files, r²SCAN's shifts differed on average from those of all-electron PySCF, whose whole core relaxes, by 0.15 eV for Al (6%; 6 molecules; 0.09 eV in the final-state part alone), 0.05 eV for C (1%; 10 molecules; 0.03 eV in the final-state part alone), 0.03 eV for O (2%; 8 molecules; 0.05 eV in the final-state part alone) and 0.18 eV for Si (7%; 6 molecules; 0.11 eV in the final-state part alone). In tests on a few insulators and semiconductors, a line moved by 0.03 eV on average and 0.16 at most with the holes twice as far apart, at the same coverage (21 holes, in PBEsol); by 0.03 eV on average and 0.10 at most with a thicker slab (9 holes, in PBEsol); by 0.01 eV on average and 0.08 at most with a finer k-mesh (15 holes, in PBEsol); by 0.03 eV on average and 0.13 at most with a cutoff of 600 eV and exact projectors (9 holes, in r²SCAN). Between our thin slabs of one compound, the distance of the substrate's own lines from each other varies by up to about 0.4 eV (0.7 in SrTiO₃). No shift of a surface species from a free molecule was checked against measurements, and such a one also has the error of the face's vacuum level. The lines are for this coverage, and include the field of the species in the other cells. In three PBEsol tests outside metals, a quarter of the coverage moved a line by 0.14 to 0.37 eV, or 14 to 27% of the species' change to the vacuum level. A line also depends on its structure: bonds 0.02 Å shorter moved one molecule's Hf 4f by 0.22 eV.", "substrate": {"about": "Its own lines are of a hole on one atom near the clean slab's middle, which is only 4 Å under its outermost atoms, moved by their initial-state shifts to the mean of that element's atoms there.", "binding_energy_eV": {"Si 2p3/2": {"r²SCAN": 108.64, "HSE06": 108.69, "PBEsol": 108.4}, "O 1s": {"r²SCAN": 537.97, "HSE06": 537.95, "PBEsol": 537.94}}, "electronic_permittivity_in_the_slab's_middle_in_r²SCAN": 2.2, "change_of_the_vacuum_level_from_the_clean_face's_in_r²SCAN_eV": -0.03}, "lines": [{"line": "Al 2p3/2", "atom": "Al1", "which_is": "Al in C2H6Al, bonded to 2 C, and to 2 O of the surface", "atoms_like_it_with_itself": 1, "bond_lengths_ang": {"C": [1.96, 1.96], "surface O": [1.75, 1.99]}, "height_over_the_clean_face's_outermost_heavy_atom_ang": 0.9, "binding_energy_eV": {"r²SCAN": 79.08, "HSE06": 79.04, "PBEsol": 78.95}, "shifts": [{"from": "free AlMe3's Al bonded to 3 C", "eV": {"r²SCAN": -0.26, "HSE06": -0.27, "PBEsol": -0.36}, "initial-state_part_in_r²SCAN_eV": 0.44, "final-state_part_in_r²SCAN_eV": -0.7}], "in_r²SCAN": {"bader_charge_without_and_with_the_hole_e": [2.37, 2.59], "species'_gain_of_bader_electrons_with_the_hole": 0.23, "correction_for_the_hole's_images_already_included_eV": 2.16}}, {"line": "C 1s", "atom": "C2", "which_is": "C in C2H6Al, bonded to 3 H and Al", "atoms_like_it_with_itself": 2, "bond_lengths_ang": {"H": [1.09, 1.1, 1.1], "Al": [1.96]}, "height_over_the_clean_face's_outermost_heavy_atom_ang": 1.9, "binding_energy_eV": {"r²SCAN": 289.08, "HSE06": 289.12, "PBEsol": 289.16}, "shifts": [{"from": "free AlMe3's C bonded to 3 H and Al", "eV": {"r²SCAN": -0.38, "HSE06": -0.36, "PBEsol": -0.39}, "initial-state_part_in_r²SCAN_eV": 0.23, "final-state_part_in_r²SCAN_eV": -0.61}], "in_r²SCAN": {"bader_charge_without_and_with_the_hole_e": [-0.71, -1.35], "species'_gain_of_bader_electrons_with_the_hole": 0.09, "range_of_the_like_atoms'_initial-state_shifts_from_this_one_eV": [0.0, 0.05], "correction_for_the_hole's_images_already_included_eV": 2.25}}, {"line": "O 1s", "atom": "O3", "which_is": "surface O bonded to H and Si, and to Al of the species", "atoms_like_it_with_itself": 1, "bond_lengths_ang": {"H": [0.98], "Si": [1.68], "species Al": [1.99]}, "hydrogen_bonds": ["donated to O, 2.16 Å from the H"], "height_over_the_clean_face's_outermost_heavy_atom_ang": -0.1, "binding_energy_eV": {"r²SCAN": 539.77, "HSE06": 539.75, "PBEsol": 539.65}, "shifts": [{"from": "the substrate's own line", "eV": {"r²SCAN": 1.8, "HSE06": 1.8, "PBEsol": 1.71}, "initial-state_part_in_r²SCAN_eV": 1.51, "final-state_part_in_r²SCAN_eV": 0.29}], "in_r²SCAN": {"bader_charge_without_and_with_the_hole_e": [-1.53, -0.93], "correction_for_the_hole's_images_already_included_eV": 2.05}}, {"line": "O 1s", "atom": "O4", "which_is": "surface O bonded to Si, and to Al of the species", "atoms_like_it_with_itself": 1, "bond_lengths_ang": {"Si": [1.59], "species Al": [1.75]}, "height_over_the_clean_face's_outermost_heavy_atom_ang": -0.3, "binding_energy_eV": {"r²SCAN": 536.63, "HSE06": 536.58, "PBEsol": 536.65}, "shifts": [{"from": "the substrate's own line", "eV": {"r²SCAN": -1.34, "HSE06": -1.37, "PBEsol": -1.29}, "initial-state_part_in_r²SCAN_eV": -1.19, "final-state_part_in_r²SCAN_eV": -0.15}], "in_r²SCAN": {"bader_charge_without_and_with_the_hole_e": [-1.63, -0.9], "correction_for_the_hole's_images_already_included_eV": 2.03}}], "agreement_of_the_functionals": {"shifts_whose_sign_they_agree_on": 4, "shifts_whose_sign_they_disagree_on": 0, "their_mean_span": "0.07 eV, or 8% of the shifts' mean size"}, "clean_face's_top_atoms'_binding_energies_in_r²SCAN_eV": ["O bonded to H and Si, 0.3 Å deep: 538.52", "O bonded to 2 Si, 1.3 Å deep: 538.13", "O bonded to 2 Si, 1.9 Å deep: 538.04", "O bonded to 2 Si, 2.9 Å deep: 537.98"], "structure": {"about": "In Å, with z along the outward normal. The atoms with lines are numbered, and the rest of the species and the slab's nearest atoms follow.", "cell_ang": [[12.857, 0.0, 0.0], [-2.052, 12.692, 0.0], [0.0, 0.0, 21.0]], "atoms": ["Al1 0.00 0.00 0.00", "C2 0.21 -1.69 0.97", "O3 1.74 0.02 -0.98", "O4 -1.25 -0.07 -1.22", "C 0.10 1.73 0.92", "H 0.84 1.67 1.73", "H -0.83 2.04 1.40", "H 0.44 2.56 0.28", "H 1.24 -1.90 1.28", "H -0.38 -1.70 1.89", "H -0.16 -2.54 0.38", "H 2.11 -0.88 -0.96", "Si -1.63 -0.71 -2.62", "Si 2.12 0.88 -2.37", "H -1.41 2.86 -0.38", "H 1.65 -3.32 -0.52", "O 0.81 1.75 -2.67", "O 2.37 -0.25 -3.48", "O -1.16 0.32 -3.80", "O -0.84 -2.12 -2.82", "O -3.19 -1.08 -2.86", "O 3.40 1.85 -2.20", "O 2.10 -3.01 -1.31", "O -2.02 3.45 -0.83", "Si -0.39 1.74 -3.77", "O 4.53 -1.44 -2.61", "Si 3.41 -1.46 -3.77"]}, "run_times": ["the ground state of a slab in VASP, in PBEsol and then r²SCAN and then HSE06, with its answer to a field (120 atoms): 927 s on 16 vCPUs (Intel Xeon).", "a core hole of a slab in VASP, in PBEsol and then r²SCAN and then HSE06, 4 runs (120 atoms): 677 to 1,055 s each on 16 vCPUs (AMD EPYC)."]}